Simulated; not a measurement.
{"formula": "RbAg2Zn2Br7", "space_group": "R32", "property": "band gap", "method": {"name": "HSE06, without phonons or spin–orbit coupling, but for the values that name the coupling", "program": "dft", "known_error": "In our tests on 80 compounds of Cu or Ag, HSE06 missed the measured gap by 0.35 eV on average, and was usually too narrow."}, "notes": ["Coordinates of k are in the reciprocal axes of the conventional cell."], "values": {"band_gap_eV": 3.98, "gap_type": "direct", "valence_top_at": "Γ", "conduction_bottom_at": "Γ", "least_direct_gap_eV": 3.98, "band_gap_with_spin_orbit_eV": 3.93}, "structure": {"cell": {"a": 7.154, "c": 33.818}, "sites": [["Rb", "3a", 0, 0, 0], ["Ag", "6c", 0, 0, 0.2542], ["Zn", "6c", 0, 0, 0.4282], ["Br", "3b", 0, 0, 0.5], ["Br", "18f", -0.0002, 0.3629, 0.2596]], "relaxed_in": "r²SCAN+rVV10", "starting_structure": "a calculated one from the Alexandria database"}, "ground_state": {"method": "r²SCAN+rVV10", "program": "dft", "energy_above_hull_meV_per_atom": 144, "band_gap_eV": 3.12, "magnetic_order": "none"}, "notes_on_the_results": {"notes": ["The valence bands are as high at the zone-boundary point k = (0, 0, 1.5), to within 0.01 eV.", "The gap with spin–orbit coupling is HSE06's, less the 0.05 eV that the coupling takes from the gap in r²SCAN on this structure."]}, "run_times": {"this_property": ["HSE06 single point with band energies (12 atoms, 16 k-points, bands at 2 k-points): 36 s on 16 vCPUs (Intel Xeon).", "r²SCAN single point, 2 runs (12 atoms): 17 s (25 k-points) and 33 s (108 k-points) on 4 vCPUs (Intel Xeon).", "r²SCAN single point with band energies, 2 runs (12 atoms, 25 k-points): 24 s (bands at 13 k-points) and 51 s (bands at 27 k-points) on 4 vCPUs (Intel Xeon).", "r²SCAN+SOC single point with band energies (12 atoms, 25 k-points, with a search for the band edges over many further k-points): 74 s on 16 vCPUs (Intel Xeon).", "Together these used 38 vCPU-minutes.", "Of these, the runs added for a study of the band edges with spin–orbit coupling (methods run: r²SCAN, r²SCAN+SOC) used 28 vCPU-minutes.", "A calculation may also rest on runs that weren't added for it."]}}